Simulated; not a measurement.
{"formula": "CoTe2O5", "space_group": "Pnma", "property": "effective masses", "method": {"name": "r²SCAN+U without spin–orbit coupling or phonons, as the bare bands' conductivity masses, averaged over each edge's carriers at 300 K", "program": "The DFT code and BoltzTraP2 26.3.1"}, "notes": ["A carrier's mass is the harmonic mean over directions.", "The distance to the next band is the least at one k-point, among the states within 0.1 eV of the edge.", "Spin–orbit coupling on its heavy atoms can change the masses markedly.", "The moments are held in their order, which a real crystal may have lost at 300 K. Another order, even of nearly the same energy, can halve or double a heavy mass.", "These masses can depend strongly on the U, and with the same U two codes differed by a quarter in one of our tests. Real carriers in such a crystal may hop as small polarons, which are left out.", "Coordinates of k are in the reciprocal axes of the conventional cell.", "The remaining notes are on the crystal's structure and ground state.", "In our tests on oxides, the gap in r²SCAN with a U missed measured ones by 0.5 eV on average, and was about as often too wide as too narrow.", "r²SCAN+U can choose the wrong magnetic order, or give one to a crystal that really has none."], "caution": "Some of these results are doubtful; see the notes after them.", "values": {"electron_mass_mₑ": 1.6, "electron_masses_by_direction_mₑ": {"along b": 1.1, "along a": 1.1, "along c": 21}, "electron_density_of_states_mass_mₑ": 2.5, "effective_density_of_conduction_states_at_300_K_per_cm3": 9.8e+19, "conduction_bottom_at": "near k = (0, 0, 0.25)", "distance_to_the_next_conduction_band_of_its_spin_eV": 0.05, "hole_mass_mₑ": 3.8, "hole_masses_by_direction_mₑ": {"along a": 2.3, "along b": 5.0, "along c": 6.8}, "hole_density_of_states_mass_mₑ": 3.1, "effective_density_of_valence_states_at_300_K_per_cm3": 1.3e+20, "valence_top_at": "Γ", "distance_to_the_next_valence_band_of_its_spin_eV": 0.0}, "structure": {"cell": {"a": 8.949, "b": 12.222, "c": 8.626}, "sites": [["Co", "8d", 0.012, 0.1206, 0.0172], ["Te", "4c", 0.1034, 0.25, 0.7024], ["Te", "4c", 0.3282, 0.25, 0.1833], ["Te", "8d", 0.1496, 0.5131, 0.3394], ["O", "4c", 0.1179, 0.25, 0.1605], ["O", "4c", 0.4723, 0.25, 0.6261], ["O", "8d", 0.0142, 0.6325, 0.3985], ["O", "8d", 0.1197, 0.5113, 0.1234], ["O", "8d", 0.16, 0.6308, 0.8224], ["O", "8d", 0.1865, 0.1081, 0.8513]], "relaxed_in": "r²SCAN+U (U = 2.3 eV on Co)", "starting_structure": "a calculated one from the Materials Project"}, "ground_state": {"method": "r²SCAN+U", "program": "dft", "energy_above_hull_meV_per_atom": 14, "magnetic_order": "antiferromagnetic"}, "notes_on_the_results": {"on_the_method": {"known_error": "We have no test on magnets or on bands as narrow as its holes', whose masses depend strongly on the functional and the U, and whose real carriers often hop as small polarons."}}, "run_times": {"this_property": ["r²SCAN+U single point with band energies, 10 runs (64 atoms, 54 k-points, spin-polarised): from 83 s (bands at 1 k-point) to 12 min (bands at 172 k-points) on 16 vCPUs (Intel Xeon), summing to 69 min.", "BoltzTraP2, band interpolation and Boltzmann transport (64 atoms, 36 bands, 448 irreducible k-points): 32 s on 4 vCPUs (AMD EPYC).", "Together these used 18 vCPU-hours."]}}